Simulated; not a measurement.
{"formula": "MnCrVS4", "space_group": "Cm", "property": "orbital make-up of the electronic states", "method": {"name": "r²SCAN, with Löwdin's projections of the states", "program": "our DFT code", "known_error": "In our tests on 61 crystals, our DFT code and VASP agreed within 0.05 eV on a centre and 1 point on a share nine times in ten, but another choice of orbitals often changes a share by 10 to 60% of itself, and typically moves a centre by 0.1 eV, or by 0.3 for an early metal's d and 0.7 for a metal's p."}, "notes": ["Our DFT code projects the states on free atoms' orbitals, made orthogonal by Löwdin's method, and our own script averages over energy, so counts and shares are approximate.", "A shell's centre is the mean energy of the middle 80% of its filled states, over all its element's atoms, and its marks are the means around their 10% and 90% points. Its count includes its share of the bonds, so a formally empty shell has one too.", "Energies are from the Fermi level, and states are counted down to −12 eV, or −17 for Cr 3d, V 3d and S 3p. A shell may have gaps between its marks, so its centre is a mean and needn't be a level. Weight in a distant band can pull a mark far out, and the centre too.", "Densities of states are of both spins, and are converged to about 5%, except beside narrow peaks and in dips. Those at the Fermi level are averaged over about 0.1 eV, so beside a steep edge they take in its tail.", "The rest of the states lies in shells that aren't named, such as most elements' outer s, or in no orbital, as between the atoms. Most metals' empty p shells aren't projected on, so their neighbours' counts and shares take in part of that weight.", "The remaining notes are on the crystal's structure and ground state.", "r²SCAN can give a metal moments that are too large, or that the real one lacks, and can choose the wrong order."], "caution": "The crystal's structure or ground state is in some doubt; see the notes after the results.", "values": {"filled_shells": {"Mn 3d": {"electrons_per_atom": 5.3, "centre_eV": -3.47, "lower_mark_eV": -5.2, "upper_mark_eV": -1.3}, "Cr 3d": {"electrons_per_atom": 4.7, "centre_eV": -2.86, "lower_mark_eV": -6.1, "upper_mark_eV": -1.3}, "V 3d": {"electrons_per_atom": 3.8, "centre_eV": -1.76, "lower_mark_eV": -5.4, "upper_mark_eV": -0.3}, "S 3p": {"electrons_per_atom": 4.7, "centre_eV": -3.89, "lower_mark_eV": -5.9, "upper_mark_eV": -1.6}}, "states_at_the_fermi_level_per_eV_per_atom": 0.081, "mean_states_per_eV_per_atom_in_ranges_from_the_fermi_level": {"−1.5 to 0 eV": 0.52, "−0.3 to 0 eV": 0.37, "0 to 0.3 eV": 0.28, "0 to 1.5 eV": 0.32}, "shares_at_the_fermi_level_percent": {"V 3d": 40, "S 3p": 33, "Mn 3d": 17, "Cr 3d": 6, "the rest": 4}, "states_at_the_fermi_level_per_eV_per_atom_of_its_element": {"Mn 3d": 0.097, "Cr 3d": 0.037, "V 3d": 0.22, "S 3p": 0.046}}, "structure": {"cell": {"a": 12.707, "b": 3.452, "c": 6.1, "beta": 117.37}, "sites": [["Mn", "2a", 0, 0, 0], ["Cr", "2a", 0.4785, 0, 0.4391], ["V", "2a", 0.7397, 0, 0.7146], ["S", "2a", 0.1026, 0, 0.7392], ["S", "2a", 0.3683, 0, 0.6805], ["S", "2a", 0.6149, 0, 0.2719], ["S", "2a", 0.8628, 0, 0.1707]], "relaxed_in": "r²SCAN", "starting_structure": "a calculated one from the Open Quantum Materials Database"}, "ground_state": {"method": "r²SCAN", "program": "our DFT code", "energy_above_hull_meV_per_atom": 62, "magnetic_order": "antiferromagnetic"}, "notes_on_the_results": {"notes": ["Within 1.5 eV of the Fermi level the density of states, per eV and atom and averaged over about 0.1 eV, is highest (0.84) at −1.40 eV. It stays above half of that from −1.88 to −1.27 eV, which reaches beyond those 1.5 eV. Unaveraged, it is under 0.002, as in a gap or a very light band, from about +0.53 to +0.88 eV.", "The remaining notes are on the crystal's structure and ground state.", "In its magnetic order, a distortion strains the crystal by up to 2.2% and shifts atoms by up to 0.07 Å, which is averaged out in the structure that is given.", "The ground state's bands, in r²SCAN, touch or overlap only slightly, and that functional can close a real gap."]}, "run_times": {"this_property": ["Our DFT code, r²SCAN single point with density of states (14 atoms, 294 k-points, 1,716-point k-mesh for the density of states, spin-polarised): 13 min on 16 vCPUs (AMD EPYC)."]}}